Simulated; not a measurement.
{"formula": "Hf2Co3Al", "space_group": "P6_3/mmc", "property": "magnetic ground state among collinear orders", "method": {"name": "r²SCAN", "program": "dft", "known_error": "On metals of V to Ni other than oxides and halides in our tests, it told rightly whether a magnet has a net moment or is an antiferromagnet in 82 of 96, made strong magnets' net moments 14% too large on average, and gave moments to 13 of 22 that have no magnetic order. Its competing phases and elements may have used any of our builds. Put on one zero, their energies agreed within 0.13 meV per atom in nine of ten, but about one magnetic run in fifty ended in another state."}, "notes": ["The moments are spins alone, and a site's is that within a sphere whose radius is about 0.4 of its atom's shortest bond.", "The values with spin–orbit coupling rest on a further run, with no atom moved and the spins started along c. All the others leave it out.", "r²SCAN puts the magnetic metals Cr, Fe and Co too low in energy beside many of their compounds, so one that has been made can seem unstable, most of all where that element is among its competing phases.", "Plain r²SCAN's moments in the antiferromagnetic metals that we tested were about right where the measured ones are large, but 1 to 2 μB too high where those are about 2 μB or less. Plain r²SCAN also gives moments, small or large, to many metals that have no magnetic order."], "caution": "Some of these results are doubtful; see the notes after them.", "values": {"magnetic_order": "antiferromagnetic", "kind_of_order_is_decided_in_this_method": false, "net_moment_μB_per_formula_unit": 0.0, "site_moments_μB": {"Co": [0.49, -0.49, 0.22, -0.22]}, "with_spin_orbit": {"sizes_of_spin_moments_μB": {"Co": {"from": 0.22, "to": 0.48}}}, "without_it_on_the_same_k_points": {"sizes_of_spin_moments_μB": {"Co": {"from": 0.24, "to": 0.51}}}, "list_of_orders": [{"order": "the ground state's order (spins opposed in 2/3 of the Co–Co pairs at 2.43 Å)", "energy_meV_per_magnetic_atom": -1.2}, {"order": "no moments", "energy_meV_per_magnetic_atom": 0}]}, "structure": {"cell": {"a": 5.029, "c": 7.593}, "sites": [["Hf", "4f", "1/3", "2/3", 0.0599], ["Co", "6h", 0.8279, 0.6558, 0.25], ["Al", "2a", 0, 0, 0]], "relaxed_in": "r²SCAN", "starting_structure": "a calculated one from the Alexandria database"}, "ground_state": {"method": "r²SCAN", "program": "dft", "energy_above_hull_meV_per_atom": 141}, "notes_on_the_results": {"notes": ["By their coarse meshes of k-points, the list's energies can be several meV off.", "The magnetic order is undecided, since the lowest states are too close to rank with confidence. The values are for one of them. Spins are parallel out to 4.75 Å, and opposed in all of the Co–Co pairs at 4.84 Å and in 2/3 at 5.03 Å. That leaves out the Co atoms with smaller moments. The spins form (100) layers 1.4 to 3.0 Å apart, two up and two down. DFT often gives a metal weak moments that the real one lacks, so this one's may not be real.", "This is the lowest state found from 13 collinear starts. The list's distances and energies, per magnetic atom, are from rougher runs with fewer k-points, on the structure relaxed from parallel spins. With the full k-points, and relaxed only where that promised a gain, this state lies 1.4 meV per magnetic atom below the state without moments. Relaxing this order promised next to no gain, so its structure is the one to which the parallel start relaxed. The atoms that count as magnetic here are 1/3 of the Co."]}}